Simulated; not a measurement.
{"formula": "Zr2MoO4(PO4)2", "space_group": "Pbcn", "property": "relaxed structure and formation energy", "method": {"name": "r²SCAN", "program": "dft", "known_error": "On oxides and halides in our tests, it missed measured formation enthalpies by 0.07 eV per atom and volumes by 1% on average. Its competing phases and elements may have used any of our builds. Put on one zero, their energies agreed within 0.13 meV per atom in nine of ten, but about one magnetic run in fifty ended in another state."}, "notes": ["A learned potential took the relaxation's first steps, and DFT finished it. No distortion of lower symmetry was looked for, except any that an order of spins or orbitals brings, so the crystal may be unstable against one.", "The hull is built from a list of measured and predicted phases of these elements, in the same method. Most of those were relaxed by a learned potential and then loosely by DFT, which in a few left the potential's cell as it was.", "In our tests the cohesive energies of 22 transition metals missed by 0.4 eV per atom on average, and a compound carries its elements' errors in proportion.", "A label such as O1 counts that element's sites, in the structure's order.", "Our list of phases has no other structure of this formula, so none was compared.", "In a wide-gap oxide of Ti, V, Nb, Ta, Mo or W, the gap in r²SCAN is typically 0 to 15% below the measured edge of absorption, by our tests."], "structure": {"cell": {"a": 12.383, "b": 9.231, "c": 9.392}, "sites": [["Zr", "8d", 0.1301, 0.2263, 0.0473], ["Mo", "4c", 0, 0.5377, 0.25], ["P", "8d", 0.1436, 0.1164, 0.3942], ["O", "8d", 0.0284, 0.1699, 0.4173], ["O", "8d", 0.0693, 0.3514, 0.8723], ["O", "8d", 0.0935, 0.4263, 0.1609], ["O", "8d", 0.1514, 0.0457, 0.9278], ["O", "8d", 0.1762, 0.141, 0.2382], ["O", "8d", 0.2202, 0.1992, 0.493]], "relaxed_in": "r²SCAN", "before_relaxation": {"source": "a calculated one from the Materials Project", "space_group": "Pbcn", "cell": {"a": 12.591, "b": 9.347, "c": 9.498}, "sites": [["Zr", "8d", 0.1293, 0.2255, 0.0462], ["Mo", "4c", 0, 0.5379, 0.25], ["P", "8d", 0.143, 0.1184, 0.396], ["O", "8d", 0.0296, 0.1722, 0.423], ["O", "8d", 0.0711, 0.3502, 0.8707], ["O", "8d", 0.0924, 0.4261, 0.1583], ["O", "8d", 0.1511, 0.0429, 0.9299], ["O", "8d", 0.172, 0.1419, 0.2391], ["O", "8d", 0.2215, 0.2008, 0.4911]]}}, "values": {"formation_energy_eV_per_atom": -2.858, "energy_above_hull_meV_per_atom": 0, "cohesive_energy_eV_per_atom": 6.26, "band_gap_eV": 3.64, "gap_is_direct": true, "least_direct_gap_eV": 3.64, "density_g_per_cm3": 3.29, "volume_Å3_per_atom": 15.79, "magnetic_order": "none", "dimensions_of_bonding": 3, "is_polar": false, "nearest_neighbours_Å": {"P–O": 1.53, "Mo–O": 1.76, "Zr–O": 2.03}, "neighbours": {"Zr": "6 O at 2.03 to 2.18 Å [ZrO₆ octahedron, angles 81 to 98°]", "Mo": "4 O at 1.76 Å [MoO₄ tetrahedron]", "P": "4 O (3 at 1.53 and 1 at 1.54 Å)", "O1, O4, O5 and O6": "1 P at 1.53 to 1.54 Å and 1 Zr at 2.03 to 2.06 Å (P–O–Zr 145 to 176°)", "O2 and O3": "1 Mo at 1.76 Å and 1 Zr at 2.15 to 2.18 Å (Mo–O–Zr 150 to 170°)"}, "shortest_distances_of_other_pairs_Å": {"Zr–Mo": 3.81}, "lowest_mixture_of_other_formulas": [{"formula": "Zr2O(PO4)2", "space_group": "Cmce", "share_of_atoms": 0.765, "formation_energy_eV_per_atom": -3.089, "structure_is_from": "the Materials Project"}, {"formula": "MoO3", "space_group": "P2_1/c", "share_of_atoms": 0.235, "formation_energy_eV_per_atom": -2.069, "structure_is_from": "the Materials Project"}], "energy_above_that_mixture_meV_per_atom": -9}, "notes_on_the_results": {"notes": ["Through its 6 O, Zr shares corners with 2 Mo and 4 P. Through its 4 O, Mo shares corners with 4 Zr. Through its 4 O, P shares corners with 4 Zr.", "The formation energy is relative to ω-Zr (lower in r²SCAN than its usual form), bcc Mo, black P (measured enthalpies usually start from red P or else from white P, which lies higher) and O₂ molecules.", "The MoO₃ in the mixture lies 28 meV per atom below a measured form, which is in space group Pnma (COD 9014987).", "The relaxed crystal is itself among the listed phases, one from the Materials Project, and the Materials Project or the COD lists a sample in its space group.", "No moments survive from a start with parallel spins.", "The band gap is direct, at Γ. The conduction bands are as low at a point near k = (0, 0.33, 0), to within 0.01 eV. Here k is in the reciprocal axes of the conventional cell."]}, "run_times": {"relaxation_and_ground_state": ["The learned potential PET-MAD, first guess at the structure, which DFT may not use (68 atoms): 19 s on 4 vCPUs (Intel Xeon).", "r²SCAN single point, 2 runs (68 atoms): 16 s (8 k-points, spin-polarised) and 17 s (36 k-points) on 16 vCPUs (AMD EPYC).", "r²SCAN relaxation (68 atoms, 8 k-points, 5 steps): 27 s on 16 vCPUs (AMD EPYC).", "r²SCAN single point with band energies, 2 runs (68 atoms, 8 k-points): 21 s (bands at 11 k-points) and 50 s (bands at 48 k-points) on 16 vCPUs (AMD EPYC).", "Together these used 36 vCPU-minutes."]}}